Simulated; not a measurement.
{"formula": "Na6RuF12", "space_group": "P-1", "property": "band gap", "method": {"name": "HSE06, without phonons or spin–orbit coupling", "program": "dft", "known_error": "In our one test on a magnet of a 4d or 5d metal HSE06's gap was about 2 eV wider than the measured one, and in 44 magnetic insulators of 3d metals it missed by 0.7 eV on average."}, "notes": ["The least direct gap is taken within one spin.", "Coordinates of k are in the reciprocal axes of the conventional cell.", "The remaining notes are on the crystal's structure and ground state.", "r²SCAN can choose the wrong magnetic order, or give one to a crystal that really has none."], "caution": "The crystal's structure or ground state is in some doubt; see the notes after the results.", "values": {"band_gap_eV": 2.39, "gap_type": "indirect", "valence_top_at": "zone-boundary point k = (0.5, 0.5, 0.5)", "conduction_bottom_at": "zone-boundary point k = (0.5, −0.5, 0)", "least_direct_gap_eV": 2.42, "least_direct_gap_at": "zone-boundary point k = (0.5, −0.5, 0)"}, "structure": {"cell": {"a": 6.225, "b": 6.259, "c": 6.953, "alpha": 73.63, "beta": 83.84, "gamma": 89.57}, "sites": [["Na", "2i", 0.1069, 0.3585, 0.3822], ["Na", "2i", 0.3521, 0.639, 0.8436], ["Na", "2i", 0.4642, 0.7457, 0.353], ["Ru", "1a", 0, 0, 0], ["F", "2i", 0.0188, 0.2726, 0.0591], ["F", "2i", 0.059, 0.8658, 0.2645], ["F", "2i", 0.2357, 0.5212, 0.6007], ["F", "2i", 0.2949, 0.0161, 0.9091], ["F", "2i", 0.3566, 0.5511, 0.1655], ["F", "2i", 0.4122, 0.1078, 0.4051]], "relaxed_in": "r²SCAN", "starting_structure": "a calculated one from the Alexandria database"}, "ground_state": {"method": "r²SCAN", "program": "dft", "energy_above_hull_meV_per_atom": 56, "band_gap_eV": 1.01, "magnetic_order": "ferromagnetic", "kind_of_order_is_decided_in_this_method": false}, "notes_on_the_results": {"notes": ["Both edges belong to the minority spin.", "The remaining notes are on the crystal's structure and ground state.", "The crystal's relaxation began in space group R-3 with 19 atoms in the primitive cell, and didn't keep that symmetry.", "The magnetic order is undecided, since the lowest states are too close to rank with confidence.", "The ground state leaves out spin–orbit coupling, which is strong on Ru, and can change or remove the moments, and with them the order and any gap."]}, "run_times": {"this_property": ["HSE06 single point with band energies (19 atoms, 36 k-points, bands at 9 k-points, spin-polarised): 65 s on 16 vCPUs (Intel Xeon)."]}}